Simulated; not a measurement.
{"material": "amorphous Mg₀.₆Hf₀.₄O₁.₄ on 4H-SiC", "family": "amorphous insulators on GaN and silicon carbide", "design": {"channel": "4H-SiC", "host": "Mg", "guest": "Hf", "share": 0.4, "nitrogen": 0}, "what": "one cell of amorphous Mg₀.₆Hf₀.₄O₁.₄", "formula": "Hf19Mg28O66", "method": "Quenched from the melt with the learned potential PET-MAD, which also gave the vibrations, and relaxed with its cell in r²SCAN (our DFT code). The gap with vibrations is from one snapshot, so its difference from the gap at rest is noisy. A gap is at Γ. It passes over one filled level for every 20 anions, and up to as many empty ones that are spread over fewer than ten atoms. The optical permittivity is from r²SCAN in VASP.", "check_against_measurements": {"summary": "Barriers for holes were compared with 18 photoemission values from three groups, mostly of simple oxides on GaN. A change of insulator within one group's values was 0.63 eV off, against 1.03 eV for predicting no change, but among the metal oxides alone it was hardly better than predicting no change. Barriers for electrons failed the same check (1.6 eV off, no better than no change), and oxynitrides, the interface's own dipole and the other properties are unchecked.", "properties": {"barrier for holes": {"bar": "missed, with an error in a change of 0.63 eV, where 0.5 was allowed and predicting no change gives 1.03", "least_change_taken_as_resolved": "0.65 eV"}}, "failed": {"barrier for electrons": "an error in a change of 1.63 eV, against a bar of 0.50 and 1.60 for predicting no change"}}, "caveats": ["The hybrid's gaps of these glasses can miss those of real films by about 2 eV either way. Silica's is 9.9 eV against a measured 8.9 (Afanas'ev and Stesmans, 2000), and MgO's barriers on GaN are 2.3 eV for holes and 0.1 for electrons, against a measured 1.2 and 2.8 (Supardan and colleagues, 2019)."], "caution": "Some of these results are doubtful; see the notes after them.", "quench_ps": 14.1, "partly_crystallised": false, "density_g_cm3": 6.119, "optical_permittivity_zz": 3.487, "gap_ev": {"r2scan": 4.4, "hse06": 5.398, "dielectric_dependent_pbe0": 6.481, "dielectric_dependent_pbe0_with_vibrations": 6.328}, "cations": {"Hf": {"anions_around": 6.105, "median_bond_angstrom": 2.09}, "Mg": {"anions_around": 4.929, "median_bond_angstrom": 2.046}}, "largest_force_left_ev_angstrom": 0.015, "structure_from_learned_potential": {"lattice_angstrom": [[11.175, 0.0, 0.0], [0.0, 11.175, 0.0], [0.0, 0.0, 11.175]], "sites_fractional": [["Mg", 0.9588, 0.6227, 0.3652], ["Hf", 0.9784, 0.2379, 0.8174], ["Mg", 0.6929, 0.2882, 0.0689], ["O", 0.983, 0.7269, 0.0812], ["O", 0.7564, 0.6887, 0.1516], ["O", 0.1787, 0.2777, 0.4478], ["Mg", 0.7864, 0.4213, 0.3092], ["Mg", 0.6183, 0.5867, 0.1852], ["O", 0.0985, 0.746, 0.4105], ["Hf", 0.8753, 0.5851, 0.0596], ["O", 0.8777, 0.9823, 0.4652], ["O", 0.3044, 0.5901, 0.2324], ["Mg", 0.1294, 0.1741, 0.5829], ["Mg", 0.7281, 0.5036, 0.8046], ["Mg", 0.7031, 0.258, 0.8229], ["O", 0.9383, 0.9006, 0.8127], ["O", 0.2494, 0.9176, 0.885], ["O", 0.4334, 0.7405, 0.6591], ["O", 0.2583, 0.5995, 0.7286], ["O", 0.5921, 0.9835, 0.7696], ["O", 0.0014, 0.9473, 0.0454], ["O", 0.2073, 0.8385, 0.6547], ["Mg", 0.6454, 0.0261, 0.1007], ["O", 0.4942, 0.2907, 0.0923], ["O", 0.8155, 0.6241, 0.8999], ["O", 0.7024, 0.931, 0.2511], ["O", 0.3658, 0.3676, 0.3391], ["O", 0.9122, 0.0314, 0.2386], ["Mg", 0.2501, 0.7174, 0.3331], ["Hf", 0.4238, 0.5459, 0.6564], ["O", 0.4796, 0.9336, 0.5399], ["O", 0.2943, 0.8218, 0.1268], ["O", 0.5649, 0.2171, 0.7245], ["Mg", 0.2358, 0.2565, 0.2815], ["Hf", 0.7713, 0.0752, 0.3444], ["O", 0.5331, 0.6941, 0.3043], ["O", 0.3368, 0.8587, 0.3872], ["Mg", 0.0107, 0.3172, 0.388], ["Mg", 0.7972, 0.8637, 0.5628], ["Mg", 0.2942, 0.959, 0.5402], ["Hf", 0.3402, 0.6455, 0.0738], ["Hf", 0.1291, 0.6799, 0.585], ["Mg", 0.3562, 0.257, 0.487], ["O", 0.7817, 0.5872, 0.386], ["O", 0.5158, 0.5693, 0.4987], ["O", 0.1368, 0.9907, 0.2645], ["O", 0.5035, 0.5691, 0.0573], ["Hf", 0.5386, 0.0878, 0.5979], ["O", 0.7431, 0.8246, 0.7312], ["O", 0.3672, 0.143, 0.2459], ["Mg", 0.229, 0.0909, 0.8735], ["Hf", 0.7681, 0.9809, 0.8396], ["O", 0.9789, 0.218, 0.9941], ["O", 0.5155, 0.1967, 0.4466], ["O", 0.2934, 0.4817, 0.9913], ["Hf", 0.1494, 0.5183, 0.8817], ["Hf", 0.6959, 0.5722, 0.5427], ["O", 0.0733, 0.2504, 0.2255], ["Hf", 0.4718, 0.4175, 0.9666], ["Mg", 0.3094, 0.9672, 0.2471], ["O", 0.9016, 0.7958, 0.3098], ["Hf", 0.3016, 0.7684, 0.7947], ["O", 0.705, 0.0958, 0.5276], ["O", 0.665, 0.7682, 0.4974], ["O", 0.0273, 0.4898, 0.0085], ["O", 0.2078, 0.6899, 0.9425], ["O", 0.118, 0.0081, 0.5213], ["Mg", 0.525, 0.1046, 0.8792], ["O", 0.2145, 0.1004, 0.0496], ["Mg", 0.5745, 0.7776, 0.7639], ["O", 0.0445, 0.6211, 0.76], ["Mg", 0.7161, 0.7561, 0.3223], ["Hf", 0.8672, 0.8623, 0.139], ["O", 0.5987, 0.4307, 0.2773], ["Mg", 0.2241, 0.4514, 0.4797], ["Mg", 0.9688, 0.4592, 0.6631], ["O", 0.4332, 0.4347, 0.7978], ["O", 0.6007, 0.5896, 0.715], ["Mg", 0.3867, 0.8984, 0.9982], ["O", 0.0635, 0.5226, 0.5243], ["Hf", 0.4789, 0.765, 0.4702], ["Hf", 0.0568, 0.0962, 0.1261], ["O", 0.9686, 0.7902, 0.6031], ["Hf", 0.0261, 0.9185, 0.3867], ["O", 0.3464, 0.3914, 0.594], ["Hf", 0.8967, 0.7271, 0.7683], ["O", 0.8308, 0.1336, 0.7487], ["O", 0.978, 0.2767, 0.588], ["O", 0.8386, 0.3582, 0.7626], ["O", 0.8323, 0.5867, 0.6607], ["Mg", 0.4435, 0.5272, 0.3387], ["O", 0.6467, 0.3921, 0.923], ["O", 0.0907, 0.3767, 0.7858], ["Mg", 0.0583, 0.9449, 0.6849], ["O", 0.9695, 0.4633, 0.2873], ["O", 0.6901, 0.1401, 0.9519], ["O", 0.4469, 0.7649, 0.9025], ["O", 0.6672, 0.1737, 0.2169], ["Mg", 0.9852, 0.3652, 0.1287], ["O", 0.3442, 0.1301, 0.6129], ["O", 0.7523, 0.9141, 0.0045], ["Hf", 0.8033, 0.2459, 0.577], ["O", 0.7173, 0.3944, 0.5457], ["O", 0.807, 0.4187, 0.1214], ["Hf", 0.5137, 0.2666, 0.2806], ["O", 0.8391, 0.2489, 0.3909], ["O", 0.0992, 0.1164, 0.755], ["O", 0.2908, 0.6245, 0.4887], ["Mg", 0.392, 0.278, 0.73], ["O", 0.4848, 0.0255, 0.0366], ["Mg", 0.1274, 0.8302, 0.0194], ["Mg", 0.3766, 0.1602, 0.0656], ["O", 0.3717, 0.1979, 0.8857]]}, "structure_after_r2scan": {"lattice_angstrom": [[11.351, -0.051, 0.152], [-0.051, 11.016, 0.284], [0.152, 0.284, 11.139]], "sites_fractional": [["Mg", 0.9635, 0.6211, 0.3627], ["Hf", 0.9769, 0.2394, 0.8227], ["Mg", 0.6977, 0.2856, 0.0606], ["O", 0.9851, 0.7258, 0.0881], ["O", 0.7617, 0.6847, 0.1562], ["O", 0.1791, 0.2862, 0.4465], ["Mg", 0.7865, 0.425, 0.2978], ["Mg", 0.6118, 0.6005, 0.1771], ["O", 0.1071, 0.7365, 0.4053], ["Hf", 0.8805, 0.586, 0.0586], ["O", 0.8722, 0.9843, 0.4574], ["O", 0.3059, 0.585, 0.2365], ["Mg", 0.1255, 0.1816, 0.5856], ["Mg", 0.7393, 0.5106, 0.8113], ["Mg", 0.7, 0.2658, 0.8097], ["O", 0.9353, 0.9026, 0.8085], ["O", 0.2433, 0.9153, 0.8812], ["O", 0.4381, 0.7369, 0.6636], ["O", 0.2603, 0.5983, 0.7291], ["O", 0.5891, 0.975, 0.7749], ["O", 0.0091, 0.9496, 0.044], ["O", 0.217, 0.8394, 0.6505], ["Mg", 0.6423, 0.0172, 0.1008], ["O", 0.4905, 0.2898, 0.0891], ["O", 0.8237, 0.6343, 0.8987], ["O", 0.7031, 0.9254, 0.2546], ["O", 0.3711, 0.3719, 0.3394], ["O", 0.8948, 0.05, 0.2102], ["Mg", 0.2556, 0.7294, 0.3146], ["Hf", 0.4255, 0.5431, 0.658], ["O", 0.4808, 0.9334, 0.5367], ["O", 0.2791, 0.8127, 0.1315], ["O", 0.557, 0.2119, 0.7273], ["Mg", 0.2387, 0.271, 0.2806], ["Hf", 0.7696, 0.0749, 0.33], ["O", 0.5322, 0.697, 0.3039], ["O", 0.3378, 0.8678, 0.3817], ["Mg", 0.0125, 0.3224, 0.3854], ["Mg", 0.7452, 0.9006, 0.5578], ["Mg", 0.2943, 0.9657, 0.5323], ["Hf", 0.3331, 0.6378, 0.0704], ["Hf", 0.1402, 0.6781, 0.5846], ["Mg", 0.3569, 0.2608, 0.4873], ["O", 0.7854, 0.5785, 0.3935], ["O", 0.5223, 0.5587, 0.5019], ["O", 0.1196, 0.9835, 0.2787], ["O", 0.4994, 0.5732, 0.0554], ["Hf", 0.5299, 0.0887, 0.6004], ["O", 0.7441, 0.8284, 0.7247], ["O", 0.3614, 0.1496, 0.2516], ["Mg", 0.2199, 0.0887, 0.8838], ["Hf", 0.7658, 0.9792, 0.8378], ["O", 0.9944, 0.218, 0.9978], ["O", 0.518, 0.2026, 0.4483], ["O", 0.2929, 0.4753, 0.9929], ["Hf", 0.1522, 0.513, 0.8776], ["Hf", 0.696, 0.567, 0.5496], ["O", 0.0808, 0.2518, 0.2253], ["Hf", 0.4764, 0.4232, 0.966], ["Mg", 0.2915, 0.9779, 0.2406], ["O", 0.9042, 0.7977, 0.3145], ["Hf", 0.3027, 0.7685, 0.7945], ["O", 0.6972, 0.0802, 0.5282], ["O", 0.6592, 0.7629, 0.4978], ["O", 0.0289, 0.4921, 0.0052], ["O", 0.2029, 0.6851, 0.9405], ["O", 0.1179, 0.0161, 0.5265], ["Mg", 0.5245, 0.1007, 0.8816], ["O", 0.225, 0.0725, 0.0672], ["Mg", 0.5747, 0.7737, 0.7673], ["O", 0.0457, 0.6212, 0.756], ["Mg", 0.7211, 0.7494, 0.3275], ["Hf", 0.8727, 0.8642, 0.1396], ["O", 0.6009, 0.4344, 0.2694], ["Mg", 0.2304, 0.4571, 0.4759], ["Mg", 0.9691, 0.4602, 0.6645], ["O", 0.4283, 0.4272, 0.8001], ["O", 0.6034, 0.5867, 0.7215], ["Mg", 0.3729, 0.9016, 0.0016], ["O", 0.0728, 0.5223, 0.5256], ["Hf", 0.4727, 0.7658, 0.4675], ["Hf", 0.0601, 0.0931, 0.1344], ["O", 0.9932, 0.7992, 0.5948], ["Hf", 0.024, 0.9038, 0.4158], ["O", 0.3434, 0.3911, 0.5959], ["Hf", 0.9002, 0.7329, 0.7518], ["O", 0.8269, 0.1377, 0.7416], ["O", 0.9728, 0.2802, 0.582], ["O", 0.8526, 0.3679, 0.7922], ["O", 0.8355, 0.5897, 0.6572], ["Mg", 0.4494, 0.5305, 0.3422], ["O", 0.6456, 0.3945, 0.9193], ["O", 0.0961, 0.3727, 0.7828], ["Mg", 0.072, 0.9482, 0.6947], ["O", 0.9672, 0.4667, 0.2789], ["O", 0.6893, 0.1389, 0.9459], ["O", 0.4369, 0.7644, 0.9105], ["O", 0.6598, 0.1723, 0.2122], ["Mg", 0.9865, 0.3612, 0.1253], ["O", 0.3445, 0.1275, 0.6128], ["O", 0.7558, 0.9118, 0.0065], ["Hf", 0.8056, 0.2315, 0.5648], ["O", 0.7209, 0.3814, 0.5791], ["O", 0.8121, 0.4117, 0.1147], ["Hf", 0.5127, 0.2694, 0.2774], ["O", 0.8342, 0.2518, 0.3823], ["O", 0.0986, 0.1181, 0.7593], ["O", 0.3073, 0.6323, 0.4885], ["Mg", 0.3868, 0.2726, 0.7338], ["O", 0.4829, 0.0181, 0.0444], ["Mg", 0.1259, 0.8251, 0.0203], ["Mg", 0.3776, 0.1566, 0.0684], ["O", 0.3656, 0.184, 0.8888]]}, "notes_on_the_results": {"known_limit": "Against 12 measured cases on GaN and SiC, ten of this method's conduction edges were within about 0.8 eV, as often high as low. MgO's was about 3 eV too low, and that of an oxide of Al and Ti 1.5 eV too high. So a change in the barrier for electrons between insulators was no better than predicting none. "}, "run_times": ["r²SCAN and HSE06 on the channel's crystal in our DFT code (8 atoms): 8 s on 16 vCPUs (Intel Xeon).", "melt, quench and vibrations of the glass with PET-MAD, 6 runs (113 atoms): 3,678 to 3,972 s each on 4 vCPUs (AMD EPYC).", "r²SCAN relaxation of the glass in our DFT code, 6 runs (113 atoms): 161 to 482 s each on 16 vCPUs (AMD EPYC, Intel Xeon).", "levels of the glass in our DFT code, once with HSE06 and twice with dielectric-dependent PBE0, 6 runs (113 atoms): 420 to 601 s each on 16 vCPUs (AMD EPYC).", "melt and quench of the insulator on the channel with PET-MAD, 10 runs (288 atoms): 984 to 3,039 s each on 16 vCPUs (AMD EPYC).", "r²SCAN relaxation of the stack in our DFT code, 10 runs (384 atoms): 205 to 358 s each on 16 vCPUs (AMD EPYC, Intel Xeon)."]}